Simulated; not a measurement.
{"formula": "Ca6As2PS", "space_group": "P2_1/c", "property": "relaxed structure and formation energy", "method": {"name": "r²SCAN+rVV10", "program": "dft", "known_error": "On compounds with a large volume per atom in our tests, it missed measured formation enthalpies by 0.06 eV per atom and volumes by 1.7% on average. Its competing phases and elements may have used any of our builds. Put on one zero, their energies agreed within 0.13 meV per atom in nine of ten, but about one magnetic run in fifty ended in another state."}, "notes": ["A learned potential took the relaxation's first steps, and DFT finished it. No distortion of lower symmetry was looked for, except any that an order of spins or orbitals brings, so the crystal may be unstable against one.", "The hull is built from a list of measured and predicted phases of these elements, in the same method. Most of those were relaxed by a learned potential and then loosely by DFT, which in a few left the potential's cell as it was.", "A label such as Ca1 counts that element's sites, in the structure's order.", "Our list of phases has no other structure of this formula, so none was compared."], "caution": "Some of these results are doubtful; see the notes after them.", "structure": {"cell": {"a": 6.965, "b": 7.724, "c": 12.263, "beta": 124.3}, "sites": [["Ca", "4e", 0.0998, 0.0635, 0.2491], ["Ca", "4e", 0.25, 0.6899, 0.0717], ["Ca", "4e", 0.3932, 0.1854, 0.073], ["As", "4e", 0.2878, 0.0935, 0.7482], ["P", "2a", 0, 0, 0], ["S", "2d", 0.5, 0, 0.5]], "relaxed_in": "r²SCAN+rVV10", "before_relaxation": {"source": "a calculated one from the Alexandria database", "space_group": "P2_1/c", "cell": {"a": 7.012, "b": 7.759, "c": 12.381, "beta": 124.21}, "sites": [["Ca", "4e", 0.1006, 0.0621, 0.2486], ["Ca", "4e", 0.2502, 0.6901, 0.0716], ["Ca", "4e", 0.3927, 0.185, 0.0729], ["As", "4e", 0.2868, 0.093, 0.7481], ["P", "2a", 0, 0, 0], ["S", "2d", 0.5, 0, 0.5]]}}, "values": {"formation_energy_eV_per_atom": -1.435, "energy_above_hull_meV_per_atom": 110, "cohesive_energy_eV_per_atom": 4.04, "band_gap_eV": 0.0, "states_at_fermi_level_per_eV_per_atom": 0.16, "unenhanced_sommerfeld_coefficient_mJ_per_K2_per_mol_of_atoms": 0.38, "density_g_per_cm3": 2.76, "volume_Å3_per_atom": 27.25, "magnetic_order": "ferromagnetic", "kind_of_order_is_decided_in_this_method": false, "net_moment_μB_per_formula_unit": 1.0, "dimensions_of_bonding": 3, "is_polar": false, "nearest_neighbours_Å": {"Ca–P": 2.76, "Ca–S": 2.77, "Ca–As": 2.96}, "neighbours": {"Ca1": "1 P at 2.77 Å, 1 S at 2.80 Å and 2 As at 2.96 and 2.98 Å [CaPSAs₂, with angles of 89 to 140°]", "Ca2": "1 S at 2.77 Å, 1 P at 2.80 Å, 3 As (1 at 2.98, 1 at 3.17 and 1 at 3.66 Å) and 1 Ca at 3.60 Å", "Ca3": "1 P at 2.76 Å, 1 S at 2.83 Å, 3 As (1 at 2.98, 1 at 3.14 and 1 at 3.69 Å) and 1 Ca at 3.60 Å", "As": "8 Ca (6 at 2.96 to 3.17 and 2 at 3.66 to 3.69 Å)", "P": "6 Ca (2 at 2.76, 2 at 2.77 and 2 at 2.80 Å)", "S": "6 Ca (2 at 2.77, 2 at 2.80 and 2 at 2.83 Å)"}, "lowest_mixture_of_other_formulas": [{"formula": "Ca5As3", "space_group": "P6_3/mcm", "share_of_atoms": 0.533, "formation_energy_eV_per_atom": -1.325, "structure_is_from": "the Materials Project"}, {"formula": "Ca5P3", "space_group": "P6_3/mcm", "share_of_atoms": 0.267, "formation_energy_eV_per_atom": -1.28, "structure_is_by_analogy": true}, {"formula": "CaS", "space_group": "Fm-3m", "share_of_atoms": 0.2, "formation_energy_eV_per_atom": -2.485, "structure_is_from": "the Materials Project"}], "energy_above_that_mixture_meV_per_atom": 110}, "notes_on_the_results": {"notes": ["The states at the Fermi level are averaged over about 0.1 eV. Its bands overlap so little that this average may be what gives it most of them, so they and the Sommerfeld coefficient are only rough.", "A rougher run with slight opposed spins ended close enough in energy to parallel spins that those may not be the lowest, so the kind of order isn't decided.", "Through its 2 As, 1 P and 1 S, Ca1 shares edges with 6 Ca, and corners with 12 Ca (Ca–P/As/S–Ca 88 to 180°). Through their 3 As, 1 P and 1 S, Ca2 and Ca3 each share edges with 9 Ca, and corners with 13 Ca (Ca–P/As/S–Ca 90 to 180°).", "The formation energy is relative to fcc Ca, grey As, black P (measured enthalpies usually start from red P or else from white P, which lies higher) and orthorhombic S₈.", "DFT often gives a metal weak moments that the real one lacks, so this one's may not be real.", "It has no gap, as the valence and conduction bands overlap, by at least 0.14 eV.", "Its bands, in r²SCAN+rVV10, touch or overlap only slightly, and that functional can close a real gap."]}, "run_times": {"relaxation_and_ground_state": ["The learned potential PET-MAD, first guess at the structure, which DFT may not use (20 atoms): 12 s on 4 vCPUs (AMD EPYC).", "r²SCAN+rVV10 single point, 15 runs (20 atoms): from 11 s (72 k-points, spin-polarised, light settings) to 82 s (168 k-points, spin-polarised) on 16 vCPUs, summing to 8.2 min.", "r²SCAN+rVV10 relaxation, 3 runs (20 atoms): from 31 s (72 k-points, 4 steps) to 70 s (72 k-points, spin-polarised, 5 steps) on 16 vCPUs, summing to 2.7 min.", "r²SCAN+rVV10 single point with band energies, 4 runs (20 atoms, 168 k-points, spin-polarised): from 53 s (bands at 5 k-points) to 2.3 min (bands at 59 k-points) on 16 vCPUs (Intel Xeon), summing to 6.1 min.", "Together these used 4.6 vCPU-hours."]}}